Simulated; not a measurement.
{"formula": "Ti5In", "space_group": "Cmmm", "property": "plasma frequency and Fermi velocity", "method": {"name": "r²SCAN", "program": "The DFT code and BoltzTraP2 26.3.1", "known_error": "In our tests on 28 metals, its plasma frequencies missed the measured ones by 13% in the median and were mostly too high, most of all in the magnets Fe and FeSn, at 1.7 and 2.6 times the measured."}, "notes": ["BoltzTraP2 interpolated the bands from 457 irreducible k-points. The sums over the Fermi surface are at 300 K, without spin–orbit coupling. The plasma frequency is Drude's, unscreened. All electrons are taken to have one mean free path λ, which isn't calculated. Correlations that make electrons heavier are left out.", "These are the figures of the magnetic order that is given, and can change much with that order.", "The remaining notes are on the crystal's structure and ground state.", "r²SCAN can give a metal moments that are too large, or that the real one lacks, and can choose the wrong order."], "values": {"plasma_frequency_eV": 1.73, "rms_fermi_velocity_1e5_m_per_s": 1.56, "resistivity_times_mean_free_path_1e-16_ohm_m2": 28.5, "lowest_plasma_frequency_eV": 1.51, "highest_plasma_frequency_eV": 2.04, "resistivity_times_mean_free_path_along_best_axis_1e-16_ohm_m2": 19.7, "resistivity_times_mean_free_path_along_worst_axis_1e-16_ohm_m2": 39.8}, "structure": {"cell": {"a": 4.115, "b": 12.715, "c": 4.132}, "sites": [["Ti", "2a", 0, 0, 0], ["Ti", "4i", 0, 0.3266, 0], ["Ti", "4j", 0, 0.1729, 0.5], ["In", "2c", 0.5, 0, 0.5]], "relaxed_in": "r²SCAN", "starting_structure": "a calculated one from the Alexandria database"}, "ground_state": {"method": "r²SCAN", "program": "dft", "energy_above_hull_meV_per_atom": 5, "magnetic_order": "antiferromagnetic"}, "notes_on_the_results": {"notes": ["The plasma frequency is 2.04 eV along a, 1.59 along c and 1.51 along b, with a root mean square of 1.73.", "The resistivity times λ is 19.7 × 10⁻¹⁶ Ω m² along a, 34.1 along c and 39.8 along b, with a harmonic mean of 28.5."]}, "run_times": {"this_property": ["r²SCAN single point with band energies, 5 runs (12 atoms, 400 k-points, spin-polarised): from 22 s (bands at 76 k-points) to 64 s (bands at 320 k-points) on 16 vCPUs (AMD EPYC), summing to 3.4 min.", "BoltzTraP2, band interpolation and Boltzmann transport, 3 runs (12 atoms, 18 bands): from 5 s (76 irreducible k-points) to 6 s (457 irreducible k-points) on 4 vCPUs (AMD EPYC), summing to 16 s.", "Together these used 55 vCPU-minutes."]}}